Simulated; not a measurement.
{"step": "Rh(EtCp)* + H* → Rh* + EtCpH*", "abbreviations": {"EtCpH": "1-ethylcyclopentadiene, C7H10", "EtCp": "ethylcyclopentadienyl, C7H9"}, "face": "Rh(100)", "about": "Part of a network of reactions for the thermal atomic layer deposition of Rh on itself. The slab was cut from the crystal at rev-vdW-DF2's lattice (a = 3.811 Å), and is 7.6 Å thick, with its lowest 60% of atoms held. In rev-vdW-DF2 its surface energy is 14% above that of the lowest face that was tried, (111). In rev-vdW-DF2's tests of this slab with Cl, CO and an adatom, a finer k-mesh than the energies' moved an energy of adsorption by up to 0.01 eV (0.6%), a wider cell (where the site was the same) by 0.007 eV (0.4%), and more held layers by 0.02 eV (1.1%), where the percentages are of those energies' mean size.", "method": "Plane-wave PAW DFT in our DFT code. rev-vdW-DF2 made the structures and vibrations, from starts that learned potentials proposed, and r²SCAN+rVV10, optB88-vdW and RPBE are single points on those structures. optB88-vdW is close kin to rev-vdW-DF2, so their agreement shows little, and RPBE has no dispersion, so it binds large fragments too weakly. A star marks what is adsorbed. Each fragment is alone in its cell on a clean face, where a film that grows is crowded and rough. Energies are electronic, with no zero-point energy unless they say so. The slab is Rh80, with its lowest 48 atoms held, in a cell of 1.16 nm² by 25 Å, with a dipole correction. Its k-mesh is 2×2 shifted for structures and 3×3 for energies, which are extrapolated from a Gaussian smearing of 0.2 eV. Each energy had a search for lower electronic states. rev-vdW-DF2's also tested for a magnet, and the other methods have spin only where it found one. Wavenumbers are with the slab held still, so by the reduced mass the stretch of a bond to one of its atoms is too low, by up to about half where that atom is much the lighter. Reactants and products are each at their lowest found, and apart, from runs that aren't among those timed here. Atoms count as bonded within 1.22 times the sum of their covalent radii plus 0.1 Å, and hollows of different stacking aren't told apart.", "search": "The learned potential PET-MAD began 64 scans, and refined the lowest. Another learned potential climbed from 32 copies of the lowest tops. DFT tried 4 of the lowest paths, and a lower one may exist. Moves between sites and conformers are taken to be faster than the step. One calculator jumped between all these structures, which is the likely cause of any warning on its trajectory's energy.", "known_errors": ["Against 15 barriers of small molecules on Ru, Rh, Ir and NiAl, derived from measurements (three are those of functionals that match molecular beams, one of them RPBE), the mean absolute error was 0.41 eV (46% of the mean size) in rev-vdW-DF2, 0.50 (55%) in r²SCAN+rVV10, 0.35 (39%) in optB88-vdW and 0.16 (18%) in RPBE. On average rev-vdW-DF2 put the 7 from the gas 0.56 eV (77%) too low, the 5 splittings on the surface 0.29 eV (31%) too low and the 3 recombinations 0.28 eV (22%) too high. In rev-vdW-DF2, 29 differences between them of over 0.2 eV (0.87 on average) were 58% off, and 86% had the right sign. So rev-vdW-DF2 missed our pass mark (0.2 eV and 25%, with differences under 50% off and 85% right in sign). RPBE met it. Trends between faces are barely tested. No measured case had a halogen, a precursor or a large ligand, or was on Mo or a silicide.", "In all 26 whole reactions that were checked against tabulated enthalpies (of metal halides, carbonyls and RuO₄), all four methods put the way from the gaseous precursor to the film too far uphill, by a mean 1.6 to 1.9 eV a molecule (47% to 57% of the mean size). Their spread doesn't show this error, and how it's shared among the steps is unknown.", "A random 162 steps were searched again on PET-MAD alone, about three times as hard and from another seed. In rev-vdW-DF2 its top was over 0.1 eV lower (about 14% of a typical barrier) in 24, and that much higher in 11. Only 10 of the lower ones were converged saddles that lead to the products, and those were at most 0.5 eV lower.", "As a test of the program alone, VASP made r²SCAN+rVV10 single points on the same structures for 1099 steps of smaller fragments without spin. Its barriers differed from our DFT code's by a mean 0.004 eV (0.6% of their mean size), and by at most 0.03."], "outcome": "On the lowest proposed path DFT couldn't converge this step's saddle, so the barrier is only an estimate, which may be too high or too low. The top is no stationary point: DFT relaxed it with its reacting coordinates held where PET-MAD's path was highest, and with springs on any other bond within the adsorbate that was about to part. Its distances from the slab were held too, as a first relaxation slid away from that point or was otherwise unsound. ", "reaction_energy_eV": {"rev-vdW-DF2": 0.48, "r²SCAN+rVV10": 0.51, "optB88-vdW": 0.49, "RPBE": 1.02, "range": "0.54 eV, 86% of their mean size (0.03 eV without RPBE)", "signs": "agree"}, "in_rev-vdW-DF2": {"apart": {"Rh(EtCp)*": "Rh to 4 Rh", "H*": "H to 2 Rh", "Rh*": "Rh to 4 Rh", "EtCpH*": "C to 1 Rh (×4)"}, "at_the_top": {"bonds_to_the_slab_Å": {"Rh1–Rh(s)": [2.39, 2.42, 2.98, 3.07], "C9–Rh(s)": [2.19], "C12–Rh(s)": [2.13]}, "own_bonds_Å": {"C2–C6": 1.53, "C6–C9": 1.53, "C9–C10": 1.53, "C10–C12": 1.53, "Rh1–C14": 2.19, "C12–C14": 1.48, "Rh1–C16": 2.01, "C9–C16": 1.53, "C14–C16": 1.43, "C10–H18": 1.15}, "bader_charge_e": -0.11, "bader_charges_e": {"Rh1": 0.11, "C2": 0.0, "C6": 0.04, "C9": -0.09, "C10": -0.02, "C12": -0.1, "C14": -0.1, "C16": -0.09}, "work_function_eV": {"clean": 5.37, "with_it": 4.38}, "d_band_centre_of_the_bonded_atoms_when_clean_eV": -1.69, "largest_move_of_a_slab_atom_Å": 0.17, "wavenumbers_cm-1": "42 53 98 115 125 151 176 192 217 231 249 311 330 444 492 556 609 700 728 733 768 839 877 902 930 936 960 984 1023 1032 1069 1085 1124 1198 1214 1231 1278 1294 1323 1331 1382 1393 1402 1425 2388 2727 2778 2841 2869 2952 2964 2975 3011 3051"}}, "run_times": ["a search for a fragment's poses with the learned potential PET-MAD (97 atoms): 887 s on 16 vCPUs (Intel Xeon).", "a search for a step's saddles with the learned potential PET-MAD (98 atoms): 4,365 s on 16 vCPUs (AMD EPYC).", "rev-vdW-DF2 search for a saddle and its ends in our DFT code, with the learned potential PET-MAD choosing the steps (98 atoms): 23,496 s on 16 vCPUs (Intel Xeon).", "rev-vdW-DF2 relaxation of a slab in our DFT code (80 atoms): 67 s on 16 vCPUs (Intel Xeon).", "rev-vdW-DF2 single point on a slab in our DFT code, with a search for lower electronic states, 3 runs (80 to 98 atoms): 36 to 615 s each on 16 vCPUs (AMD EPYC, Intel Xeon).", "r²SCAN+rVV10 single point on a slab in our DFT code, with a search for lower electronic states, 2 runs (80 to 98 atoms): 157 to 366 s each on 16 vCPUs (AMD EPYC, Intel Xeon).", "optB88-vdW single point on a slab in our DFT code, with a search for lower electronic states, 2 runs (80 to 98 atoms): 71 to 129 s each on 16 vCPUs (AMD EPYC, Intel Xeon).", "RPBE single point on a slab in our DFT code, with a search for lower electronic states, 2 runs (80 to 98 atoms): 51 to 153 s each on 16 vCPUs (AMD EPYC, Intel Xeon).", "searches for saddles and their ends with a learned potential, and not DFT (98 atoms): 33 s on one shared H100.", "rev-vdW-DF2 relaxation of a held top in our DFT code, with the learned potential PET-MAD choosing the steps (98 atoms): 75 s on 16 vCPUs (AMD EPYC).", "rev-vdW-DF2 force constants of an adsorbate by finite differences in our DFT code, 3 runs (98 atoms): 827 to 973 s each on 16 vCPUs (AMD EPYC, Intel Xeon)."]}